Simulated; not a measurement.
{"formula": "Ba4Sn3O10", "space_group": "I4/mmm", "property": "band gap", "method": {"name": "HSE06, without phonons or spin–orbit coupling, but for the values that name the coupling", "program": "dft", "known_error": "In our tests on 31 oxides and halides of Zn, Cd, Ga, In, Ge, Sn or Sb, HSE06's gap was nearly always narrower than the measured one, by 0.55 eV on average."}, "notes": ["The change that spin–orbit coupling makes to the gap is from HSE06 made self-consistent with it.", "Coordinates of k are in the reciprocal axes of the conventional cell."], "structure": {"cell": {"a": 4.143, "c": 29.83}, "sites": [["Ba", "4e", 0, 0, 0.2969], ["Ba", "4e", 0, 0, 0.4313], ["Sn", "2a", 0, 0, 0], ["Sn", "4e", 0, 0, 0.1388], ["O", "4c", 0, 0.5, 0], ["O", "4e", 0, 0, 0.0692], ["O", "4e", 0, 0, 0.2078], ["O", "8g", 0, 0.5, 0.1379]], "relaxed_in": "r²SCAN", "starting_structure": "a calculated one from the Alexandria database"}, "values": {"band_gap_eV": 3.13, "gap_type": "indirect", "valence_top_at": "zone-boundary point k = (0.5, 0.5, 0)", "conduction_bottom_at": "Γ", "least_direct_gap_eV": 3.42, "least_direct_gap_at": "Γ", "band_gap_with_spin_orbit_eV": 3.13, "least_direct_gap_with_spin_orbit_eV": 3.36}, "ground_state": {"method": "r²SCAN", "program": "dft", "energy_above_hull_meV_per_atom": 0, "band_gap_eV": 2.2, "band_gap_with_spin_orbit_eV": 2.2, "magnetic_order": "none"}, "run_times": {"this_property": ["HSE06 single point with band energies, 2 runs (17 atoms): 37 s (25 k-points, bands at 1 k-point) and 70 s (49 k-points, bands at 2 k-points) on 16 vCPUs.", "HSE06+SOC single point with band energies (17 atoms, 25 k-points, bands at 1 k-point): 81 s on 32 vCPUs (AMD EPYC).", "Together these used 72 vCPU-minutes."]}}